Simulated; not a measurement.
{"film": "amorphous In–Nb oxide (In:Nb = 5:1)", "atoms_in_a_cell": {"In": 50, "Nb": 10, "O": 100}, "method": "Plane-wave PAW calculations in our DFT code, on periodic amorphous cells of 52 to 72 metal atoms, which a learned potential quenched and r²SCAN relaxed. The other methods are single points there, and the nuclei are at rest. DD-PBE0 has 1/ε∞ of exact exchange, and HISS is a double range-separated hybrid. DD-RSH-CAM has Thomas and Fermi's range here, counting any filled outer d shells, which isn't fitted to ε(q) as the published method's is. In the gaps that share is 0.242 and that range 1.26 Å⁻¹, while for ε∞ DD-PBE0's share is 1.11 over r²SCAN's ε∞ of the cell. The structures are from the one k-point (¼, ¼, ¼), and the levels and masses from a 2×2×2 mesh that includes Γ. Permittivities are by perturbation theory, with the field on a shifted 2×2×2 mesh in r²SCAN, and at that one k-point in DD-PBE0, which lowered a hybrid's ε∞ by 1% in a cell of InGaZnO₄. The middle of the smooth cutoff is at 540 eV, or 510 in the hybrids and 570 in TASK, and the ageing's trials were at 330.", "film's_making": "The film is modelled by 6 cubic and periodic cells of 160 atoms, with no surface and no hydrogen of their own. They're fully oxidised (In at +3, Nb at +5), so no cation dopes them, and they have no carriers. A learned potential cooled each from a melt, at 30 K/ps from 1,900 to 700 K, at no pressure. Its cations began mixed at random, and cells so small can't show whether they would separate. r²SCAN relaxed the cells to zero pressure, though a cube keeps a shear stress, mostly of 1 to 2 GPa, and aged them: it put a vacancy (neutral, and +2) or a proton at each O, or a hydride beside each metal atom, relaxed, undid that and relaxed again, and kept forms that were over 0.04 eV lower with no O–O or metal–metal bond. A wider search can still find lower ones. A sputtered or ALD film isn't made so, and its structure may differ.", "definitions": "The gap is from the highest filled level to the lowest empty one. The former is a localised tail state, so it isn't a Tauc gap. An edge's zero is the electrostatic potential within 0.5 Å of the O nuclei, less the free atom's, as a mean. It depends on the PAW datasets, so only changes between films in one method mean anything. Those aren't band offsets, since the zero moves with O's neighbours, as a core level does. The mass is the mean of three at the conduction band's minimum, with no carriers. The ions' part is harmonic and at fixed strain, and one soft mode can raise it greatly, so a film's is its cells' median. A metal atom is bonded to each O within 2.65 Å for In and 2.65 Å for Nb. The number of atoms that a state is spread over is the inverse of the sum of their shares' squares. Bragg strength is the mean of the three largest |⟨exp(ik·r)⟩|², and crystal-like atoms are counted by Steinhardt's q₆, each for the more ordered of the cations and the anions. A cell that passed 0.35 or 25% was dropped.", "known_errors": "The following tests are of the same methods in amorphous In–Ga–Zn oxides, and not in this film. In one cell of InGaZnO₄, Γ alone gave gaps within 0.05 eV (1.1%) of this mesh's in r²SCAN, TASK, HSE06, PBE0, DD-RSH-CAM and G₀W₀, and finer meshes raised r²SCAN's ε∞ by 0.4%. G₀W₀'s gap there, at Γ, was 21% wider from HSE06 than from r²SCAN. Before any ageing, eight cells of InGaZnO₄ that were three times as large had mean gaps at Γ 11 ± 4% narrower in r²SCAN and 7 ± 2% in HSE06 than eight of 168 atoms (with standard errors). So the gap isn't converged in size, probably since a larger cell holds a deeper tail state. In r²SCAN those cells were 1.3 ± 0.8% denser, and their mean bonds 0.1 to 0.2% longer. For ten cells drawn at random across the films, r²SCAN in VASP (at 600 eV, with its own PAW datasets) gave gaps at Γ 1.2 to 2.7% narrower than our DFT code's, and pressures of 0.8 to 1.1 GPa, which our DFT code's stiffnesses turn into 0.8 to 1.2% more volume. With harder datasets, at 750 eV and Γ alone, one of them had −0.6 GPa.", "lab_check": "Measured amorphous oxides with Sn, Si or Mg were compared with the nearest of our films, or with a mean of two. Films with W, Al, Hf or any other added cation weren't checked, nor were any masses, edges or permittivities. Four densities, of In–Si and In–Sn oxides, were 7.2% off in r²SCAN (root mean square), and their changes by 60% of the measured ones, which misses our bars of 5 and 50%. In–Si's three were 5 to 9% too high and In–Sn's 4% too low, but they were measured in different ways. With no bar set, ours were 16 and 21% denser than an ALD Sn–Zn oxide and SnO₂ from solution. The peaks of nine In–O, Sn–O and Zn–O bond lengths were 0.8% off (root mean square), within our bar of 2%. Against six measured gaps of oxides with Sn or Mg, HSE06's were 17 to 45% too narrow (31% on average), which misses our bar of 15%, r²SCAN's 63% and TASK's 36%, while DD-RSH-CAM's were on average 18% too wide. HISS's and DD-PBE0's were 12 and 15% off, either way (root mean squares). No method gave the changes from film to film better than guessing none, though the papers' ways of reading a gap differ by about as much as their films do. A measured gap is an extrapolated onset, which leaves out the tail states that set these.", "cell": 3, "structure_in_r²SCAN": {"cube's_side_Å": 12.9982, "positions_Å": ["In 2.243 10.589 8.899", "In 12.309 7.345 3.657", "In 2.675 4.877 12.635", "In 5.532 5.758 1.120", "In 6.613 0.546 10.503", "In 8.414 4.129 0.774", "In 7.267 4.483 7.046", "In 5.298 2.937 12.182", "In 7.831 4.030 10.268", "In 5.236 9.372 1.405", "In 7.704 2.116 3.892", "In 0.835 7.418 0.572", "In 4.302 2.904 2.585", "In 1.673 2.073 4.858", "In 10.091 4.489 4.361", "In 12.789 0.029 9.978", "In 5.084 8.485 4.663", "In 3.593 5.748 6.407", "In 2.170 5.751 9.590", "In 0.226 12.228 3.342", "In 2.658 6.295 3.067", "In 6.528 11.705 4.407", "In 1.861 2.813 8.061", "In 2.281 9.618 2.588", "In 6.266 5.044 4.175", "In 11.076 8.976 1.298", "In 9.678 1.522 11.397", "In 0.205 5.344 5.885", "In 10.896 1.992 2.207", "In 8.127 7.276 2.975", "In 5.071 1.760 5.922", "In 5.405 6.059 10.941", "In 5.073 11.004 11.209", "In 4.719 8.461 8.314", "In 12.904 3.172 11.090", "In 9.796 0.038 5.084", "In 3.183 8.292 11.564", "In 10.530 10.198 4.885", "In 8.382 1.506 7.660", "In 10.403 4.889 8.196", "In 8.025 7.222 9.042", "In 12.111 4.881 1.659", "In 12.405 8.877 10.847", "In 1.104 2.103 1.370", "In 4.843 3.509 8.946", "In 9.892 7.410 6.280", "In 7.987 7.735 12.685", "In 1.219 10.731 12.717", "In 11.326 12.481 0.259", "In 8.578 10.713 2.069", "Nb 3.212 11.671 5.296", "Nb 10.583 5.493 11.482", "Nb 11.946 2.050 6.628", "Nb 10.855 10.164 8.295", "Nb 8.947 10.882 10.878", "Nb 3.781 12.664 0.794", "Nb 0.245 8.044 7.264", "Nb 2.958 0.689 10.622", "Nb 8.048 10.000 7.185", "Nb 6.859 0.537 1.108", "O 7.553 2.414 1.737", "O 3.022 11.873 12.111", "O 0.767 10.867 1.861", "O 2.965 11.573 7.062", "O 1.196 7.811 2.774", "O 1.630 9.183 7.547", "O 6.767 8.712 8.041", "O 3.104 2.202 6.357", "O 7.114 11.467 10.765", "O 10.539 10.956 1.374", "O 12.445 0.502 1.850", "O 10.091 4.101 2.199", "O 9.217 6.023 12.840", "O 8.073 4.034 4.989", "O 9.689 6.603 4.304", "O 1.893 12.973 4.474", "O 9.023 8.550 1.619", "O 1.128 3.993 9.636", "O 12.116 5.277 4.034", "O 1.464 9.538 10.744", "O 4.190 6.535 12.676", "O 4.501 5.245 2.966", "O 6.954 11.222 6.470", "O 8.723 3.484 8.317", "O 6.389 5.189 9.103", "O 2.310 8.955 0.416", "O 1.596 5.594 1.359", "O 0.048 1.547 8.088", "O 1.214 6.454 7.802", "O 9.179 5.731 9.995", "O 0.338 7.511 5.453", "O 11.592 1.583 10.665", "O 10.966 3.720 6.372", "O 1.672 6.589 11.555", "O 8.830 11.397 4.084", "O 10.274 1.293 0.389", "O 4.752 12.749 10.097", "O 11.562 6.300 7.071", "O 11.736 4.461 12.598", "O 3.404 1.936 9.249", "O 7.347 5.313 2.290", "O 4.825 10.466 4.909", "O 4.891 1.069 1.669", "O 12.734 11.904 11.853", "O 12.592 1.471 5.035", "O 8.134 12.287 0.810", "O 4.310 3.876 0.745", "O 7.849 0.894 5.741", "O 3.295 4.605 8.080", "O 11.540 9.144 6.542", "O 2.169 10.339 4.524", "O 4.023 4.389 10.886", "O 6.595 7.160 4.341", "O 8.695 9.596 12.162", "O 0.686 3.420 6.370", "O 7.026 0.260 3.072", "O 6.202 2.546 7.463", "O 1.269 1.393 10.960", "O 9.161 3.531 11.783", "O 12.611 9.086 12.899", "O 4.220 7.741 6.457", "O 5.617 12.264 0.077", "O 10.386 1.004 6.937", "O 4.087 9.892 9.617", "O 4.912 9.325 12.337", "O 12.222 8.669 8.803", "O 1.259 3.356 12.735", "O 9.831 1.860 3.962", "O 8.643 6.037 7.309", "O 8.622 9.031 5.633", "O 1.806 12.394 9.614", "O 3.851 1.353 12.182", "O 9.854 12.341 11.534", "O 6.521 7.647 1.181", "O 11.911 6.941 1.517", "O 2.335 2.753 3.044", "O 12.004 11.549 8.649", "O 4.776 12.953 5.017", "O 5.497 5.012 6.103", "O 2.200 0.399 1.345", "O 5.665 2.854 4.165", "O 3.978 8.220 2.866", "O 11.288 9.054 3.393", "O 3.885 7.131 9.759", "O 9.849 11.034 6.760", "O 8.855 10.822 8.880", "O 6.189 2.646 10.265", "O 2.212 5.489 4.940", "O 6.612 4.726 12.376", "O 6.651 10.180 2.744", "O 9.464 8.498 8.127", "O 11.565 11.972 4.550", "O 12.649 3.094 2.392", "O 10.628 9.917 10.304", "O 6.970 7.460 10.848", "O 11.433 7.075 11.296", "O 3.830 11.045 1.812", "O 8.451 0.984 9.664", "O 6.999 1.507 12.393", "O 11.353 4.417 9.999"], "greatest_shear_stress_from_being_held_cubic_GPa": 1.6}, "network_in_r²SCAN": {"percent_of_atoms_by_their_number_of_bonds": {"In": {"4": 10, "5": 36, "6": 54}, "Nb": {"5": 30, "6": 60, "7": 10}, "O": {"2": 10, "3": 53, "4": 34, "5": 3}}, "bonds'_quartiles_Å": {"In–O": [2.094, 2.154, 2.228], "Nb–O": [1.905, 2.0, 2.081]}, "percent_of_linked_polyhedra_that_share": {"a corner": 69, "an edge": 30, "a face": 1}, "radius_of_a_cell's_widest_void_to_the_nuclei_Å": 2.6, "Bragg_strength": 0.2, "percent_of_crystal-like_atoms": 16, "mean_Bader_charges_e": {"In": 1.95, "Nb": 2.82, "O": -1.26}}, "edge_states_in_HSE06": {"highest_filled": {"atoms_that_it_is_spread_over": 4, "percent_on": {"In": 5, "Nb": 1, "O": 94}}, "lowest_empty": {"atoms_that_it_is_spread_over": 121, "percent_on": {"In": 43, "Nb": 2, "O": 55}}}, "warnings_on_these_values": ["permittivities: soft_polar_mode", "DD-PBE0's ε∞: coarse_field_mesh"], "values": {"gap, in eV": {"r²SCAN": 1.59, "TASK": 2.47, "HSE06": 2.57, "HISS": 3.47, "DD-PBE0": 3.21, "DD-RSH-CAM": 3.93}, "valence edge against a reference at the O atoms, in eV": {"r²SCAN": -10.34, "TASK": -10.85, "HSE06": -11.07, "HISS": -12.1, "DD-PBE0": -11.43, "DD-RSH-CAM": -12.18}, "conduction edge against a reference at the O atoms, in eV": {"r²SCAN": -8.75, "TASK": -8.38, "HSE06": -8.5, "HISS": -8.64, "DD-PBE0": -8.22, "DD-RSH-CAM": -8.24}, "electron's effective mass, in m₀": {"r²SCAN": 0.338, "TASK": 0.408, "HSE06": 0.349}, "optical permittivity ε∞": {"r²SCAN": 4.36, "DD-PBE0": 3.98}, "ions' part of the static permittivity": {"r²SCAN": 11.2}, "density, in g/cm³": {"r²SCAN": 6.25}, "mean In–O bond, in Å": {"r²SCAN": 2.175}, "mean Nb–O bond, in Å": {"r²SCAN": 2.008}, "mean number of bonds of In": {"r²SCAN": 5.44}, "mean number of bonds of Nb": {"r²SCAN": 5.8}, "mean number of bonds of O": {"r²SCAN": 3.3}}, "ageing_in_r²SCAN": {"trials": 463, "distinct_lower_forms_found,_summed_over_their_rounds": 2, "lower_forms_taken": 1, "each_cell's_fall_in_energy_eV": [0.27], "like_trials_afterwards_at_random_sites": 24, "falls_of_over_0.04_eV_in_those": []}, "note_on_the_runs": "A run of the ageing, or of its test, holds up to about 50 relaxations, of which only the longest gives the steps and atoms below. A figure in a warning there is one run's.", "run_times": ["anneals by molecular dynamics, and relaxations with a learned potential, and not DFT, 3 runs (160 atoms): 140 to 949 s each on one shared H100.", "r²SCAN relaxation of the atoms and the volume, in our DFT code, 2 runs (160 atoms): 68 to 162 s each on 16 vCPUs (AMD EPYC, Intel Xeon).", "rough r²SCAN relaxations that age the cell, in our DFT code, 155 runs (159 to 161 atoms): 231 to 3,063 s each on 8 vCPUs (AMD EPYC, Intel Xeon).", "r²SCAN relaxations of the ageing's lower forms, in our DFT code (160 atoms): 120 s on 16 vCPUs (AMD EPYC).", "permittivities by perturbation theory, in r²SCAN and then DD-PBE0, in our DFT code (160 atoms): 85 s on one H100.", "single points in r²SCAN, TASK, HSE06, HISS, DD-PBE0, DD-RSH-CAM, with the search for lower states, in our DFT code (160 atoms): 200 s on one H100.", "effective masses by perturbation theory, in r²SCAN, TASK and HSE06, in our DFT code (160 atoms): 24 s on one H100.", "r²SCAN relaxations that test the cell's ageing, in our DFT code (159 atoms): 2,372 s on 16 vCPUs (AMD EPYC)."]}